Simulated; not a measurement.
{"formula": "Cs2SrCaAs2", "space_group": "P-4m2", "property": "band gap", "method": {"name": "HSE06, without phonons or spin–orbit coupling, but for the values that name the coupling", "program": "dft", "known_error": "In our tests on 150 semiconductors to which it gave 1 to 4 eV, HSE06 missed the measured gap by 0.3 eV on average, and was up to about 1 eV too narrow in ionic ones."}, "structure": {"cell": {"a": 5.291, "c": 8.228}, "sites": [["Cs", "2g", 0, 0.5, 0.3762], ["Sr", "1a", 0, 0, 0], ["Ca", "1b", 0.5, 0.5, 0], ["As", "2g", 0, 0.5, 0.8169]], "relaxed_in": "r²SCAN+rVV10", "starting_structure": "a calculated one from the Open Quantum Materials Database"}, "values": {"band_gap_eV": 1.95, "gap_type": "indirect", "valence_top_at": "M", "conduction_bottom_at": "Γ", "least_direct_gap_eV": 2.12, "least_direct_gap_at": "Γ", "band_gap_with_spin_orbit_eV": 1.93}, "ground_state": {"method": "r²SCAN+rVV10", "program": "dft", "energy_above_hull_meV_per_atom": 12, "band_gap_eV": 1.69, "magnetic_order": "none"}, "notes_on_the_results": {"notes": ["The gap with spin–orbit coupling is HSE06's, less the 0.02 eV that the coupling takes from the gap in r²SCAN on this structure."]}, "run_times": {"this_property": ["HSE06 single point with band energies (6 atoms, 75 k-points, bands at 6 k-points): 27 s on 16 vCPUs (Intel Xeon).", "r²SCAN single point, 2 runs (6 atoms): 8 s (36 k-points) and 19 s (150 k-points) on 4 vCPUs (Intel Xeon).", "r²SCAN single point with band energies, 2 runs (6 atoms, 36 k-points): 13 s (bands at 6 k-points) and 25 s (bands at 46 k-points) on 4 vCPUs (Intel Xeon).", "r²SCAN+SOC single point with band energies (6 atoms, 36 k-points, with a search for the band edges over many further k-points): 21 s on 16 vCPUs (Intel Xeon).", "Together these used 17 vCPU-minutes.", "Of these, the runs added for a study of the band edges with spin–orbit coupling (methods run: r²SCAN, r²SCAN+SOC) used 9.9 vCPU-minutes.", "A calculation may also rest on runs that weren't added for it."]}}